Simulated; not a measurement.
{"formula": "V7Mo3Cr2", "space_group": "I4/mmm", "property": "relaxed structure and formation energy", "method": {"name": "r²SCAN", "program": "dft", "known_error": "On magnetic metals in our tests, it missed measured formation enthalpies by 0.08 eV per atom and volumes by 2% on average. Its competing phases and elements may have used any of our builds. Put on one zero, their energies agreed within 0.13 meV per atom in nine of ten, but about one magnetic run in fifty ended in another state."}, "notes": ["A learned potential took the relaxation's first steps, and DFT finished it. No distortion of lower symmetry was looked for, except any that an order of spins or orbitals brings, so the crystal may be unstable against one.", "The hull is built from a list of measured and predicted phases of these elements, in the same method. Most of those were relaxed by a learned potential and then loosely by DFT, which in a few left the potential's cell as it was.", "In our tests the cohesive energies of 22 transition metals missed by 0.4 eV per atom on average, and a compound carries its elements' errors in proportion.", "The states at the Fermi level are averaged over about 0.1 eV.", "A label such as V1 counts that element's sites, in the structure's order.", "The formation energy is relative to bcc V, bcc Mo and antiferromagnetic bcc Cr.", "Our list of phases has no other structure of this formula, so none was compared.", "r²SCAN puts the magnetic metals Cr, Fe and Co too low in energy beside many of their compounds, so one that has been made can seem unstable, most of all where that element is among its competing phases. In our tests, the formation energies of CoSb, Co₂P, Zr₂Co, HfCo₂, FeGe, FeSi and Cr₃Si lay about 0.1 to 0.2 eV per atom above measured ones, but those of Pt's alloys with Cr or Fe (CrPt₃, FePt, FePt₃ and Fe₃Pt) lay about as far below.", "r²SCAN can give a metal moments that are too large, or that the real one lacks, and can choose the wrong order."], "values": {"formation_energy_eV_per_atom": -0.036, "energy_above_hull_meV_per_atom": 45, "cohesive_energy_eV_per_atom": 4.75, "band_gap_eV": 0.0, "states_at_fermi_level_per_eV_per_atom": 0.97, "unenhanced_sommerfeld_coefficient_mJ_per_K2_per_mol_of_atoms": 2.3, "density_g_per_cm3": 7.6, "volume_Å3_per_atom": 13.63, "magnetic_order": "ferrimagnetic", "kind_of_order_is_decided_in_this_method": true, "net_moment_μB_per_formula_unit": 0.07, "dimensions_of_bonding": 3, "is_polar": false, "nearest_neighbours_Å": {"V–Cr": 2.57, "V–Mo": 2.59, "V–V": 2.63}, "neighbours": {"V1": "8 V at 2.63 Å, 2 Cr at 2.99 Å and 4 Mo at 3.01 Å", "V2": "4 Mo at 2.59 Å, 4 Cr at 2.62 Å and 6 V (2 at 2.99 and 4 at 3.01 Å)", "V3": "2 Cr at 2.57 Å, 4 Mo (2 at 2.61 and 2 at 2.63 Å) and 8 V (2 at 2.63 and 6 at 2.99 to 3.09 Å)", "Mo1": "12 V (8 at 2.63 and 4 at 3.01 Å) and 2 Mo at 3.05 Å", "Mo2": "8 V (4 at 2.59 and 4 at 2.61 Å), 5 Cr (4 at 3.01 and 1 at 3.02 Å) and 1 Mo at 3.05 Å", "Cr": "9 V (4 at 2.57, 4 at 2.62 and 1 at 2.99 Å) and 5 Mo (4 at 3.01 and 1 at 3.02 Å)"}, "lowest_mixture_of_other_formulas": [{"formula": "V3Mo2", "space_group": "R-3m", "share_of_atoms": 0.583, "formation_energy_eV_per_atom": -0.121, "structure_is_by_analogy": true}, {"formula": "V14Mo", "space_group": "P-1", "share_of_atoms": 0.25, "formation_energy_eV_per_atom": -0.04, "structure_is_from": "our own calculations"}, {"formula": "Cr", "share_of_atoms": 0.167}], "energy_above_that_mixture_meV_per_atom": 45}, "structure": {"cell": {"a": 4.25, "c": 18.115}, "sites": [["V", "2a", 0, 0, 0], ["V", "4d", 0, 0.5, 0.25], ["V", "8g", 0, 0.5, 0.0852], ["Mo", "2b", 0, 0, 0.5], ["Mo", "4e", 0, 0, 0.3316], ["Cr", "4e", 0, 0, 0.1649]], "relaxed_in": "r²SCAN", "before_relaxation": {"source": "a calculated one from the Alexandria database", "space_group": "I4/mmm", "cell": {"a": 4.252, "c": 18.168}, "sites": [["V", "2a", 0, 0, 0], ["V", "4d", 0, 0.5, 0.25], ["V", "8g", 0, 0.5, 0.0852], ["Mo", "2b", 0, 0, 0.5], ["Mo", "4e", 0, 0, 0.3315], ["Cr", "4e", 0, 0, 0.165]]}}, "run_times": {"relaxation_and_ground_state": ["The learned potential PET-OMat, first guess at the structure, which DFT may not use (12 atoms): 6 s on 4 vCPUs (AMD EPYC).", "r²SCAN single point, 7 runs (12 atoms, spin-polarised): from 72 s to 4.5 min (both of those: 243 k-points, light settings) on 4 vCPUs (AMD EPYC), summing to 17 min.", "r²SCAN single point (12 atoms, 243 k-points, spin-polarised, light settings): 2.4 min on 16 vCPUs (AMD EPYC).", "r²SCAN relaxation, 4 runs (12 atoms, 243 k-points, spin-polarised): from 16 s (5 steps) to 31 s (8 steps) on 16 vCPUs (AMD EPYC), summing to 91 s.", "r²SCAN single point, 70 runs (12 atoms, light settings): from 10 s (243 k-points) to 66 s (243 k-points, spin-polarised) on 4 vCPUs (AMD EPYC), summing to 50 min.", "r²SCAN single point, 9 runs (spin-polarised): from 12 s (12 atoms, 512 k-points) to 47 s (24 atoms, 100 k-points, light settings) on 16 vCPUs (AMD EPYC), summing to 4.4 min.", "r²SCAN single point with band energies (12 atoms, 512 k-points, bands at 157 k-points, spin-polarised): 29 s on 16 vCPUs (AMD EPYC).", "Together these used 6.8 vCPU-hours."]}}